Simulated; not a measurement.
{"formula": "SrAg3Ga3", "space_group": "R-3m", "property": "plasma frequency and Fermi velocity", "method": {"name": "r²SCAN", "program": "The DFT code and BoltzTraP2 26.3.1", "known_error": "In our tests on 28 metals, its plasma frequencies missed the measured ones by 13% in the median and were mostly too high, most of all in the magnets Fe and FeSn, at 1.7 and 2.6 times the measured."}, "notes": ["BoltzTraP2 interpolated the bands from 580 irreducible k-points. The sums over the Fermi surface are at 300 K, without spin–orbit coupling. The plasma frequency is Drude's, unscreened. All electrons are taken to have one mean free path λ, which isn't calculated. Correlations that make electrons heavier are left out."], "values": {"plasma_frequency_eV": 3.93, "rms_fermi_velocity_1e5_m_per_s": 6.86, "resistivity_times_mean_free_path_1e-16_ohm_m2": 23.8, "lowest_plasma_frequency_eV": 3.78, "highest_plasma_frequency_eV": 4.2, "resistivity_times_mean_free_path_along_best_axis_1e-16_ohm_m2": 20.8, "resistivity_times_mean_free_path_along_worst_axis_1e-16_ohm_m2": 25.7}, "structure": {"cell": {"a": 7.449, "c": 17.879}, "sites": [["Sr", "6c", 0, 0, 0.1276], ["Ag", "18h", 0.1282, 0.8718, 0.6931], ["Ga", "18h", 0.1227, 0.8773, 0.4365]], "relaxed_in": "r²SCAN", "starting_structure": "a calculated one from the Alexandria database"}, "ground_state": {"method": "r²SCAN", "program": "dft", "energy_above_hull_meV_per_atom": 95, "magnetic_order": "none"}, "notes_on_the_results": {"notes": ["The plasma frequency is 3.78 eV in the ab plane and 4.20 along c, with a root mean square of 3.93. On their own k-mesh, these sums have 0.26 states per eV and atom at the Fermi level.", "The resistivity times λ is 25.7 × 10⁻¹⁶ Ω m² in the ab plane and 20.8 along c, with a harmonic mean of 23.8."]}, "run_times": {"this_property": ["r²SCAN single point with band energies, 7 runs (14 atoms, 196 k-points): from 17 s (bands at 44 k-points) to 92 s (bands at 320 k-points) on 16 vCPUs (Intel Xeon), summing to 5.7 min.", "BoltzTraP2, band interpolation and Boltzmann transport, 4 runs (14 atoms, 5 bands): from 4 s (44 irreducible k-points) to 9 s (580 irreducible k-points) on 4 vCPUs (AMD EPYC), summing to 27 s.", "Together these used 94 vCPU-minutes."]}}